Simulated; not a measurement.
{"what": "The least recoil energy that knocks HfF off a surface, as in sputtering and in the ion step of plasma atomic layer etching", "surface": "bare amorphous HfO₂, then modified (added HF: 6 in the cell, or 5.0 per nm²)", "kick": "It's given to the group HfF, led by its Hf, along the outward normal. All its atoms get the same velocity, whereas a real collision usually hits one. Of a recoil of the Hf alone, only 90% would be the motion of the group as a whole, so its threshold could be quite different.", "series": "Other records change the material, its ending, the modifier, its coverage, the kicked atoms or the angle.", "method": "Born–Oppenheimer molecular dynamics in plane-wave PAW DFT, with r²SCAN in VASP, a cutoff of 400 eV and no dipole correction. It has Γ alone, Gaussian smearing of 0.08 eV, whose free energy it follows, and the PAW files F, H, Hf_pv and O.", "search": "The kicked atoms are given one common velocity, and the rest start still, at 0 K. Velocity Verlet moves them on VASP's forces, with no thermostat and a time step that keeps each move under about 0.1 Å. As bonds stretch, the electrons are solved again from spin-polarised starts, and a lower state is taken. A trial near the threshold then goes back to about where that state became the lower. The energy that it still gains is added to the outward motion of the kicked atoms and their ligands. A trial ends once the leading atom has turned back, or has come clear, with whatever it carries, by 2.5 Å more than the covalent radii's sum and at least 4 Å, or by 0.8 Å less once it's over the whole slab and pulled by under 0.2 eV/Å. One that does neither in 1.6 ps or 700 steps, or that nears the slab's next image, counts as not leaving. One that is clear counts as leaving if it has energy to spare. That is its kinetic energy along the normal, less the binding that remains and the numerical drift of the total energy, of which a hot molecule, or one with atoms that weren't kicked, is charged only its rise's share. The binding comes from the slab and the fragment calculated apart, each neutral and as it stands. Kicks are tried until one that takes it off and one that doesn't lie within 6%. That assumes that a stronger kick never does less, which can fail where the atom runs into others or can take them with it. Where that seemed likely, a weaker kick was tried too.", "limits": "This is one site and one direction, and counts only the first flight. What leaves is taken to be neutral, and the electrons stay in their lowest state that was found. Their total spin is free to change, which a real flight may be too quick for, and would then cost more. There are no vibrations, which would spread the threshold, and no spin–orbit coupling, which would lower it for a heavy open-shell atom. It isn't the ion energy at which sputtering begins, since an ion passes on only part of its energy, and that has to be turned outwards.", "check_against_measurements": "Three thresholds in r²SCAN were checked against electron-beam damage. A threshold's largest part is the energy to free an atom, which was checked by 24 elements' cohesive energies, without zero-point or spin–orbit terms. In r²SCAN those are a mean of 0.36 eV (6%) off, and the differences between elements 0.51 eV (25%), of which 94% have the right sign. The three thresholds meet the marks that were set beforehand, and those differences miss theirs, of 20%. Neither check has a surface of this sort, so it's unchecked.", "slab": "Hf₂₈F₆H₁₂O₅₉, over 119 Å². The slab was cut from a glass that the learned potential PET-MAD-S 1.6 quenched from the melt, and that r²SCAN+rVV10 relaxed to zero stress. Its lower part is held, and carries three split water molecules. That potential placed the water, and annealed the slab, and r²SCAN+rVV10 then chose among several forms. Of the surface before its modification: This is one patch of 1.2 nm² of one glass, whose sites differ from each other and from other patches'. The modified layer is the lowest, in r²SCAN+rVV10 in our DFT code, of those that learned potentials proposed after 9,345 trial structures. A plasma leaves a layer that is less ordered, and often thicker. Its lattice is r²SCAN+rVV10's, from our DFT code. Its free atoms were relaxed in r²SCAN in VASP, to a largest force of 0.03 eV/Å.", "threshold_in_r²SCAN": {"eV": 12.2, "between_eV": [11.86, 12.46], "found": "as the middle of those two kicks, to within 2.5%", "the_Hf_leaves_just_above_it_as": "HfF₂(OH)₂"}, "the_kicked_atoms": {"about": "In r²SCAN, before the kick. Bonds are judged by distance, up to 1.25 times the covalent radii's sum, but none is counted between a compound's cations, and only one for an H on a non-metal. Bader's charges scatter by about 0.1 e between like atoms.", "kicked_mass_Da": 197.5, "depth_of_the_Hf_under_the_highest_atom_Å": 1.68, "bonds_to_the_rest_Å": {"Hf–O": [2.04, 2.08, 2.13, 2.18, 2.21], "Hf–F": [2.13]}, "bonds_within_the_group_Å": {"Hf–F": [2.02]}, "Bader_charges_e": {"the_kicked_Hf": 2.7, "the_whole_group": 1.95, "mean_of_the_atoms_that_hold_it": {"F": -0.75, "O": -1.31}}, "the_slab's_gap_on_these_k_points_eV": 4.29}, "frozen_removal_energy": {"about": "The energy to take the kicked atoms far away with every atom frozen, theirs and the slab's, as single points on the r²SCAN structure. The slab and the free atoms are each neutral, and each the lowest that a few starting spins led to. The other methods start from r²SCAN's electronic states, and only rVV10 has long-range dispersion. Nothing relaxes, so it's more than a desorption energy.", "eV": {"r²SCAN": 21.59, "r²SCAN+rVV10": 21.93, "PBEsol": 21.13, "RPBE": 18.77, "HSE06": 21.69}, "the_methods": "agree that it costs energy", "spread_eV": 3.16, "spread_%_of_r²SCAN's": 14.6, "moments_in_r²SCAN_μB": {"free HfF": 1, "the slab that is left": 3.0}}, "trials_in_r²SCAN": [{"kick_eV": 11.29, "outcome": "the Hf turned back", "after_fs": 463, "steps_calculated": 309, "highest_rise_of_the_group's_centre_Å": 2.78, "drift_of_the_total_energy_%_of_the_kick": 7.2}, {"kick_eV": 11.86, "outcome": "the Hf turned back", "after_fs": 350, "steps_calculated": 248, "highest_rise_of_the_group's_centre_Å": 2.99, "drift_of_the_total_energy_%_of_the_kick": 6.7}, {"kick_eV": 12.46, "outcome": "HfF₂(OH)₂ leaves", "after_fs": 610, "steps_calculated": 419, "highest_rise_of_the_group's_centre_Å": 5.41, "binding_that_remains_eV": 0.13, "spare_eV": 0.08, "drift_of_the_total_energy_%_of_the_kick": 8.0}, {"kick_eV": 14.38, "outcome": "HfF₂(OH)₂ leaves", "after_fs": 278, "steps_calculated": 201, "highest_rise_of_the_group's_centre_Å": 5.27, "kinetic_energy_along_the_normal_eV": 2.91, "binding_that_remains_eV": 0.07, "spare_eV": 2.68, "drift_of_the_total_energy_%_of_the_kick": 3.7}, {"kick_eV": 18.31, "outcome": "HfF₂(OH)₂ leaves", "after_fs": 176, "steps_calculated": 119, "highest_rise_of_the_group's_centre_Å": 4.81, "kinetic_energy_along_the_normal_eV": 6.94, "binding_that_remains_eV": 0.07, "spare_eV": 6.65, "drift_of_the_total_energy_%_of_the_kick": 2.7}, {"kick_eV": 30.52, "outcome": "HfF₂(OH)₂ leaves", "after_fs": 134, "steps_calculated": 100, "highest_rise_of_the_group's_centre_Å": 5.35, "kinetic_energy_along_the_normal_eV": 17.59, "binding_that_remains_eV": 0.02, "spare_eV": 17.26, "drift_of_the_total_energy_%_of_the_kick": 1.7}], "the_slowest_flight_that_left": {"about": "In r²SCAN, after the kick of 12.46 eV. The rise, the kinetic energy and the pull are along the normal, for the centre of mass of the kicked atoms with any ligands that hung on them, less any that have broken away. Their moment is that within the PAW spheres, which hold only part of it.", "columns": ["fs", "rise_Å", "kinetic_energy_eV", "the_cell's_potential_energy_eV", "pull_back_eV_per_Å", "moment_μB"], "rows": [[14.8, 0.5, 10.44, 1.76, 6.39, 0.0], [32.8, 1.02, 7.04, 3.91, 5.96, 0.0], [53.8, 1.52, 4.59, 5.46, 3.78, 0.0], [79.3, 2.01, 3.02, 7.17, 3.46, 0.0], [115.3, 2.51, 1.29, 8.99, 2.17, 0.0], [169.3, 3.0, 0.58, 9.47, 0.25, 0.0], [236.8, 3.5, 0.62, 10.2, -1.66, 0.0], [306.26, 4.0, 9.46, 0.9, 0.0], [419.49, 4.5, 0.37, 10.0, -0.29, 0.0], [520.95, 5.0, 0.18, 9.65, 0.41, 0.0]], "hardest_pull_eV_per_Å": 6.74, "at_a_rise_of_Å": 0.69, "as_HfF₂(OH)₂_comes_clear": {"angle_from_the_normal_deg": 25, "kinetic_energy_of_its_sideways_motion_eV": 0.08, "kinetic_energy_of_its_rotation_and_vibration_eV": 0.86, "kinetic_energy_of_the_slab_eV": 2.35, "largest_move_of_an_atom_of_the_slab_Å": 1.35}}, "tests_of_the_method": {"The frozen removal energy in r²SCAN on a shifted 2×2 mesh": {"eV": 21.6, "difference_eV": 0.02, "difference_%": 0.1}}, "structure": {"about": "In Å, with atoms counted from 0.", "cell": [[11.045, 0.0, 0.0], [-0.301, 10.819, 0.0], [0.0, 0.0, 25.9]], "symbols": ["O", "O", "O", "Hf", "Hf", "O", "O", "O", "Hf", "O", "Hf", "Hf", "O", "O", "O", "O", "O", "Hf", "O", "Hf", "Hf", "O", "O", "O", "O", "O", "O", "Hf", "O", "O", "Hf", "O", "Hf", "Hf", "O", "Hf", "O", "O", "O", "Hf", "O", "H", "H", "O", "H", "H", "O", "H", "H", "O", "O", "O", "O", "O", "Hf", "O", "O", "O", "O", "O", "O", "Hf", "Hf", "O", "Hf", "O", "O", "Hf", "O", "Hf", "O", "O", "O", "Hf", "O", "H", "F", "H", "H", "Hf", "O", "Hf", "O", "Hf", "Hf", "O", "O", "O", "O", "O", "Hf", "Hf", "O", "O", "O", "O", "Hf", "H", "F", "F", "F", "F", "F", "H", "H"], "positions": [[4.261, 1.958, 4.916], [9.528, 8.735, 4.066], [10.165, 4.413, 4.75], [1.026, 4.792, 4.981], [-0.088, 9.996, 4.558], [4.146, 7.474, 2.655], [6.901, 8.256, 4.61], [1.971, 3.436, 3.627], [3.057, 7.979, 4.209], [5.046, 4.194, 6.951], [2.333, 1.742, 4.914], [5.618, 2.347, 6.356], [9.872, 0.572, 5.287], [7.57, 2.533, 5.751], [1.544, 9.102, 3.87], [0.983, 5.385, 6.872], [2.018, 6.307, 4.3], [8.725, 8.243, 5.782], [9.403, 6.454, 6.39], [8.717, 4.309, 6.109], [5.617, 9.168, 6.042], [10.53, 9.066, 6.431], [4.279, 2.08, 8.061], [5.564, 0.263, 6.567], [1.72, 0.124, 5.932], [3.958, 7.954, 6.117], [6.887, 7.56, 6.973], [8.797, 1.012, 6.78], [7.66, 9.826, 6.836], [9.74, 2.813, 7.216], [-0.152, 6.857, 7.828], [7.726, 4.499, 7.956], [0.732, 10.249, 7.7], [0.517, 3.438, 7.92], [1.548, 3.061, 6.13], [6.206, 5.764, 7.69], [1.466, 8.172, 7.661], [6.846, 1.814, 8.203], [5.192, 9.052, 8.168], [3.387, 7.977, 8.179], [6.962, 5.309, 5.578], [6.879, 6.044, 4.958], [6.892, 8.544, 3.691], [1.034, 0.885, 3.479], [0.503, 1.544, 3.021], [2.618, 3.776, 3.006], [4.565, 9.685, 4.312], [4.377, 10.627, 4.22], [3.936, 6.808, 2.0], [4.2, 6.106, 8.354], [9.398, 8.083, 8.729], [9.944, 0.166, 8.261], [10.346, 5.044, 8.617], [2.809, 10.163, 8.527], [5.202, 0.326, 8.638], [0.962, 1.459, 8.332], [-0.039, 3.126, 10.23], [0.388, 6.888, 9.957], [0.439, 9.863, 9.709], [4.386, 0.289, 10.48], [6.686, 10.441, 9.469], [10.778, 1.043, 9.982], [10.246, 5.138, 10.593], [8.855, 1.728, 10.254], [2.298, 10.124, 10.64], [2.127, 3.78, 9.141], [6.54, 1.762, 11.073], [10.048, 8.577, 10.656], [1.79, 2.97, 13.375], [7.588, 10.949, 11.123], [1.586, 1.174, 11.046], [9.605, 10.501, 11.349], [0.814, 4.995, 11.81], [1.862, 3.271, 11.176], [0.846, 8.66, 11.88], [2.893, 10.1, 13.388], [3.808, 1.425, 13.944], [0.875, 8.711, 12.845], [2.004, 3.806, 13.825], [4.037, 3.995, 8.765], [5.653, 4.152, 9.93], [7.357, 8.671, 8.726], [3.849, 2.757, 11.449], [7.425, 3.08, 9.688], [4.876, 4.498, 12.069], [6.819, 6.824, 9.431], [8.331, 4.631, 10.73], [7.939, 8.756, 10.752], [2.932, 8.102, 10.21], [6.77, 5.14, 12.738], [7.378, 6.684, 11.425], [4.888, 1.145, 12.261], [6.552, -0.195, 12.698], [9.423, 6.823, 11.563], [3.211, 5.107, 10.967], [3.255, 10.221, 12.503], [2.013, 6.69, 11.351], [6.534, -1.106, 13.054], [7.023, 7.867, 12.95], [3.821, 4.794, 13.647], [5.254, 6.49, 11.536], [2.461, 7.117, 13.158], [5.702, 2.893, 13.159], [7.351, 4.433, 13.043], [2.487, 2.327, 13.689]], "held_atoms": [0, 1, 2, 3, 4, 5, 6, 7, 8, 9, 10, 11, 12, 13, 14, 15, 16, 17, 18, 19, 20, 21, 22, 23, 24, 25, 26, 27, 28, 29, 30, 31, 32, 33, 34, 35, 36, 37, 38, 39, 40, 41, 42, 43, 44, 45, 46, 47, 48], "kicked_atoms": [91, 76], "direction_of_the_kick": [0, 0, 1], "moves_of_over_0.2_Å_by_the_end_of_the_trial_at_12.46_eV": {"O 49": [-0.25, 0.03, 0.03], "O 56": [0.01, -0.02, 0.25], "O 59": [0.16, -0.18, 0.18], "O 63": [-0.01, 0.13, -0.29], "Hf 64": [0.15, 0.28, -0.06], "O 65": [-0.17, 0.05, 0.11], "O 66": [0.2, 0.5, 0.23], "O 68": [-0.31, -0.23, 0.07], "Hf 69": [-0.09, 0.47, -0.09], "O 71": [-0.16, 0.25, 0.05], "H 75": [0.84, 3.56, 7.07], "F 76": [-0.9, -1.06, 3.01], "H 77": [0.03, 0.2, 0.08], "H 78": [-1.25, -0.52, -0.02], "O 80": [0.0, 0.3, -0.24], "O 82": [0.01, 0.23, -0.46], "Hf 83": [0.02, 0.22, -0.02], "Hf 84": [0.0, 0.08, -0.33], "O 89": [0.0, -0.24, -0.16], "Hf 90": [0.06, 0.13, 0.18], "Hf 91": [-1.03, 0.62, 5.66], "O 92": [-3.29, 3.55, 4.4], "O 94": [-0.07, 0.19, 0.05], "O 95": [0.74, 3.13, 7.09], "Hf 96": [-0.07, 0.23, 0.1], "H 97": [-2.57, 4.91, 3.54], "F 98": [0.35, -0.21, 0.38], "F 99": [0.16, -0.71, -0.26], "F 100": [0.13, 0.03, 0.23], "F 101": [0.06, 0.34, 0.07], "F 102": [-0.05, -1.04, 4.36], "H 103": [0.13, -0.19, -0.44], "H 104": [-0.23, 0.45, 0.33]}}, "run_times": ["r²SCAN relaxation in VASP (105 atoms): 633 s on 32 vCPUs (Intel Xeon).", "single point in VASP (r²SCAN), 8 runs (98 to 105 atoms): 94 to 1,331 s each on 32 vCPUs (AMD EPYC, Intel Xeon).", "single points of a free atom or molecule in VASP, in several spin states (r²SCAN), 5 runs (2 to 7 atoms): 92 to 233 s each on 16 vCPUs (AMD EPYC, Intel Xeon).", "a leg of a r²SCAN trajectory in VASP, 18 runs (105 atoms): 711 to 4,990 s each on 32 vCPUs (AMD EPYC, Intel Xeon).", "single points in VASP (r²SCAN, r²SCAN+rVV10, PBEsol, RPBE), 2 runs (103 to 105 atoms): 142 to 907 s each on 32 vCPUs (AMD EPYC).", "single points of a free atom or molecule in VASP, in several spin states (r²SCAN, r²SCAN+rVV10, PBEsol, RPBE) (2 atoms): 180 s on 16 vCPUs (Intel Xeon).", "r²SCAN single point in VASP, with Bader's charges by critic2 (105 atoms): 127 s on 32 vCPUs (AMD EPYC).", "single points in VASP (r²SCAN, HSE06), 2 runs (103 to 105 atoms): 715 to 4,236 s each on 32 vCPUs (AMD EPYC, Intel Xeon).", "single points of a free atom or molecule in VASP, in several spin states (r²SCAN, HSE06) (2 atoms): 196 s on 16 vCPUs (AMD EPYC)."]}